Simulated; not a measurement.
{"formula": "La2Ru2GaSn", "space_group": "Cm", "property": "relaxed structure and formation energy", "method": {"name": "r²SCAN", "program": "dft", "known_error": "On alloys and other crystals with few anions or none in our tests, it missed measured formation enthalpies by 0.05 eV per atom and volumes by 1.5% on average. Its competing phases and elements may have used any of our builds. Put on one zero, their energies agreed within 0.13 meV per atom in nine of ten, but about one magnetic run in fifty ended in another state."}, "notes": ["A learned potential took the relaxation's first steps, and DFT finished it. No distortion of lower symmetry was looked for, except any that an order of spins or orbitals brings, so the crystal may be unstable against one.", "The values with spin–orbit coupling rest on a further run, with no atom moved. All the others leave it out.", "The hull is built from a list of measured and predicted phases of these elements, in the same method. Most of those were relaxed by a learned potential and then loosely by DFT, which in a few left the potential's cell as it was.", "In our tests the cohesive energies of 22 transition metals missed by 0.4 eV per atom on average, and a compound carries its elements' errors in proportion.", "The states at the Fermi level are averaged over about 0.1 eV.", "A label such as La1 counts that element's sites, in the structure's order.", "Our list of phases has no other structure of this formula, so none was compared.", "r²SCAN puts grey tin, the reference for Sn, about 0.1 eV per atom too far below white tin, the metal (against the real difference in Mehl et al., arXiv:2010.07168). So a metal's formation energy can be about 0.1 eV too high for each Sn atom, as our fit to measured intermetallics also finds, with a wide scatter. That changes its energy above the hull only where elemental Sn is a competing phase."], "values": {"formation_energy_eV_per_atom": -0.578, "energy_above_hull_meV_per_atom": 36, "cohesive_energy_eV_per_atom": 5.0, "band_gap_eV": 0.0, "states_at_fermi_level_per_eV_per_atom": 0.69, "unenhanced_sommerfeld_coefficient_mJ_per_K2_per_mol_of_atoms": 1.62, "density_g_per_cm3": 8.08, "volume_Å3_per_atom": 22.89, "magnetic_order": "none", "formation_energy_with_spin_orbit_eV_per_atom": -0.576, "band_gap_with_spin_orbit_eV": 0.0, "states_at_fermi_level_with_spin_orbit_per_eV_per_atom": 0.69, "dimensions_of_bonding": 3, "is_polar": true, "nearest_neighbours_Å": {"La–Ru": 2.53, "Ru–Ga": 2.55, "Ru–Sn": 2.67}, "neighbours": {"La1": "5 Ru (2 at 2.63 to 2.71 and 3 at 3.47 to 3.52 Å, the nearest two 147° apart), 4 Sn (2 at 3.44 and 2 at 3.61 Å), 3 Ga (2 at 3.45 and 1 at 3.54 Å) and 4 La (2 at 3.79, 1 at 3.81 and 1 at 3.86 Å)", "La2": "5 Ru (2 at 2.53 to 2.74 and 3 at 3.47 to 3.60 Å, the nearest two 153° apart), 3 Sn (2 at 3.40 and 1 at 3.60 Å), 4 Ga (2 at 3.44 and 2 at 3.60 Å) and 4 La (2 at 3.79, 1 at 3.81 and 1 at 3.86 Å)", "Ru1": "5 La (2 at 2.53 to 2.74 and 3 at 3.47 to 3.52 Å), 2 Ga at 2.59 Å, 1 Sn at 2.76 Å and 2 Ru at 3.00 Å", "Ru2": "1 Ga at 2.55 Å, 5 La (2 at 2.63 to 2.71 and 3 at 3.47 to 3.60 Å), 2 Sn at 2.67 Å and 2 Ru at 3.00 Å", "Ga": "3 Ru (1 at 2.55 and 2 at 2.59 Å) and 1 Sn at 3.09 Å", "Sn": "3 Ru (2 at 2.67 and 1 at 2.76 Å), 1 Ga at 3.09 Å and 4 La (2 at 3.40 and 2 at 3.44 Å) [3 more La at 3.60 to 3.61 Å]"}, "lowest_mixture_of_other_formulas": [{"formula": "LaRuGa", "space_group": "P4/nmm", "share_of_atoms": 0.5, "formation_energy_eV_per_atom": -0.601, "structure_is_by_analogy": true}, {"formula": "LaRuSn", "space_group": "C2/m", "share_of_atoms": 0.5, "formation_energy_eV_per_atom": -0.627, "structure_is_by_analogy": true}], "energy_above_that_mixture_meV_per_atom": 36}, "structure": {"cell": {"a": 11.628, "b": 4.775, "c": 5.125, "beta": 105.2}, "sites": [["La", "2a", 0, 0, 0], ["La", "2a", 0.254, 0, 0.6576], ["Ru", "2a", 0.3088, 0, 0.1692], ["Ru", "2a", 0.9329, 0, 0.4683], ["Ga", "2a", 0.7217, 0, 0.1601], ["Sn", "2a", 0.5381, 0, 0.4997]], "relaxed_in": "r²SCAN", "before_relaxation": {"source": "a calculated one from the Open Quantum Materials Database", "space_group": "Cm", "cell": {"a": 11.574, "b": 4.785, "c": 5.196, "beta": 104.75}, "sites": [["La", "2a", 0, 0, 0], ["La", "2a", 0.2541, 0, 0.6508], ["Ru", "2a", 0.3093, 0, 0.1683], ["Ru", "2a", 0.9329, 0, 0.4703], ["Ga", "2a", 0.721, 0, 0.1561], ["Sn", "2a", 0.5396, 0, 0.497]]}}, "notes_on_the_results": {"notes": ["The formation energy is relative to double hcp La, hcp Ru, α-Ga and grey Sn.", "No lower state came from starting with parallel or opposed spins."]}, "run_times": {"relaxation_and_ground_state": ["The learned potential PET-MAD, first guess at the structure, which DFT may not use (6 atoms): 17 s on 4 vCPUs (AMD EPYC).", "r²SCAN single point, 8 runs (6 atoms): from 13 s (240 k-points, light settings) to 40 s (240 k-points, spin-polarised, light settings) on 4 vCPUs (AMD EPYC), summing to 3.2 min.", "r²SCAN single point, 4 runs (12 atoms, 120 k-points, spin-polarised, light settings): 11 to 12 s each on 16 vCPUs (AMD EPYC), summing to 47 s.", "r²SCAN relaxation (6 atoms, 280 k-points, 8 steps): 20 s on 16 vCPUs (AMD EPYC).", "r²SCAN single point with band energies (6 atoms, 360 k-points, bands at 468 k-points): 17 s on 16 vCPUs (AMD EPYC).", "r²SCAN single point with density of states (6 atoms, 162 k-points, 1,296-point k-mesh for the density of states): 9 s on 16 vCPUs (AMD EPYC).", "r²SCAN+SOC single point with density of states (6 atoms, 162 k-points, 1,296-point k-mesh for the density of states): 35 s on 16 vCPUs (AMD EPYC).", "Together these used 48 vCPU-minutes."]}}